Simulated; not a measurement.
{"formula": "SmN", "space_group": "Fm-3m", "property": "electronic permittivity and Born charges", "method": {"name": "HSE06 perturbation theory, with the ions held, on the structure from r²SCAN", "program": "our DFT code", "known_error": "In our tests of HSE06 on 19 crystals without moments, the electronic permittivity was typically 2% from the measured one, and at worst 35% too low, but no tested crystal had 4f in the core."}, "notes": ["The indices and the reflectance, at normal incidence, hold well below the gap and above the vibrations, and the polarisability is by Clausius and Mossotti's relation.", "The remaining notes are on the crystal's structure and ground state.", "Sm is calculated as trivalent, with its 4f electrons held in the core, so their moment and levels are left out. Its PAW file is pslibrary's, regenerated with an added f projector that was set by agreement with VASP.", "Sm's empty 4f level may really lie below the conduction band, and narrow the gap."], "caution": "Some of these results are doubtful; see the notes after them.", "structure": {"cell": {"a": 5.054}, "sites": [["Sm", "4a", 0, 0, 0], ["N", "4b", 0.5, 0.5, 0.5]], "relaxed_in": "r²SCAN", "starting_structure": "a measured one from the Crystallography Open Database"}, "values": {"electronic_permittivity": 10.2, "refractive_index": 3.2, "principal_refractive_indices": [3.198, 3.198, 3.198], "birefringence": 0.0, "reflectance_below_the_gap": 0.274, "electronic_polarisability_Å3_per_formula_unit": 5.81, "electronic_permittivity_tensor": [[10.2, 0, 0], [0, 10.2, 0], [0, 0, 10.2]], "born_charges_e": [{"site": "Sm", "mean": 4.7}, {"site": "N", "mean": -4.7}]}, "ground_state": {"method": "r²SCAN", "program": "our DFT code", "energy_above_hull_meV_per_atom": 0, "magnetic_order_without_4f_moments": "none"}, "notes_on_the_results": {"notes": ["Where the gap without exact exchange is narrow or closed, as it is here, HSE06's electronic permittivity can be far off.", "The structure's stability wasn't tested in HSE06. In r²SCAN a vibration at Γ is imaginary, at 99i cm⁻¹.", "The remaining notes are on the crystal's structure and ground state.", "In r²SCAN, a gap as narrow as this crystal's is often half the real one, or less."]}, "run_times": {"this_property": ["Our DFT code, HSE06 single point (2 atoms, 6×6×6 k-mesh): 8 s on 16 vCPUs (AMD EPYC).", "Our DFT code, HSE06 DFPT permittivity and Born charges with their ground state (2 atoms, 6×6×6 k-mesh, 8×8×8 non-uniform k-mesh for the field's response in a reduced basis, 4×4×4 k-mesh for the exact exchange in that response): 42 s on 16 vCPUs (AMD EPYC).", "Together these used 13 vCPU-minutes."]}}